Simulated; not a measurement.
{"material": "LuPtSi", "space_group": "Pnma (62)", "method": "Plane-wave PAW DFT in our DFT code, on a perfect, fully ordered crystal, which may really be disordered, or stable only at another pressure or temperature. The main method, r²SCAN, relaxed it at 0 K within its space group, and searched its primitive cell for a lower electronic or magnetic state. Its Fermi surface is in r²SCAN, PBEsol, LAK (the meta-GGA of Lebeda, Aschebrock and Kümmel), HSE06 and r²SCAN with spin–orbit coupling, all from that structure and any moments, with no further search. Spin–orbit coupling is left out unless it's named. The interpolated bands were cut into sheets at a row of energies, for a thermal mean at 295 K, and Chambers's formula was summed over the electrons' semiclassical orbits on them, without magnetic breakdown. Except in any section on phonons, the scattering isn't calculated. Every state is assumed to have either the same mean free path λ or the same relaxation time, whose size then cancels from the weak-field Hall coefficient. In r²SCAN with spin–orbit coupling the sheets are the program's coarser ones, since the run with the usual ones failed. The Hall tensors for assumed scattering in r²SCAN with spin–orbit coupling, at 295 K, and any bands' parts of them, come instead from further runs, in which our own code summed the weak-field limit of Chambers's formula over the sheets' triangles, with no orbits. Those sheets were cut at the usual accuracy, though in r²SCAN with spin–orbit coupling without the program's optional refinement.", "definitions": "The Hall tensor R is that of E = (R B) × J, and is negative for electrons. Its mean is a third of its trace. The Hall density is 1/|eR|, from that mean, and counts the carriers only for a single round pocket. ρλ is the resistivity times an equal path, and its mean is that of the mean conductivity. The Hall mobility is the size of the mean R over the mean resistivity, so in an anisotropic metal it mixes directions. It's left out where the anisotropy is extreme, or puts it above the mobility for every choice of axes. The ballistic conductance is per area of the named plane. x lies along a, y in the plane of a and b, and z at right angles to both.", "tests": "Our tests, as shares of a Hall tensor's largest component (or of 0.5e-10 m³/C, if that is more), for assumed scattering: in the main method, finer meshes and sheets moved about 4,000 metals' tensors at 0 K by a median 0.3%, about one in 100 by over 10%, and the worst by 56%. Our own sum over the triangles stands in for the orbits where the usual sheets failed, where ρλ differs over tenfold between directions, or where the tensors at 0 and 295 K lie very far apart. In PBEsol, VASP with BoltzTraP2 repeated 131 cells of up to 8 atoms within a median 2.5% for equal paths and 5% for equal times, though a tenth were over about 20% off, and the worst 73%. The finer settings moved the mean transverse magnetoresistance at 100 T nm by a median 0.3% of itself and up to 20%, where it's over 0.001%. HSE06's k-mesh is twice as coarse as the others', and neither it nor the phonons' meshes were tested.", "lab_check": "Our Hall coefficients missed their lab check, which was fixed beforehand for equal paths. In 15 nonmagnetic compounds at room temperature, two of them silicides and none an aluminide, the main method's differed from the measured ones by a median 59%, with one sign wrong, and 5 of 14 elements' signs were wrong too. For equal times the compounds' differed by 57%, with no sign wrong. With the phonons' own scattering they differed by 39%, with no sign wrong, in the 14 that gave a value. Most of the measurements are of films or were read off figures, and three doubtful ones were left out. Other studies of three of our worst misses, which we looked for only afterwards, differ from those used by up to tenfold and lie nearer to ours, so these figures may overstate our errors up to twofold.", "series": ["Crystals in Pnma with 4 Pt, 4 Si and 4 X in the primitive cell: Hall coefficients", "Crystals in Pnma with 4 Lu, 4 Pt and 4 X in the primitive cell: Hall coefficients"], "doubts": ["Some of these results are doubtful; see the notes after them."], "with_the_phonons'_scattering": "Its phonons weren't calculated, so its stability is unchecked too.", "Hall_coefficient_at_295_K_for_assumed_scattering_1e-10_m3_C": {"r²SCAN": {"equal_mean_free_paths": {"field along a": 4.33, "field along b": 0.236, "field along c": 3.13, "mean": 2.57}, "equal_relaxation_times": {"field along a": 5.98, "field along b": 0.849, "field along c": 3.32, "mean": 3.38}}, "PBEsol": {"equal_mean_free_paths": {"field along a": 4.21, "field along b": -0.085, "field along c": 2.83, "mean": 2.32}, "equal_relaxation_times": {"field along a": 5.89, "field along b": 0.713, "field along c": 3.24, "mean": 3.28}}, "LAK": {"equal_mean_free_paths": {"field along a": 4.21, "field along b": 0.796, "field along c": 3.15, "mean": 2.72}, "equal_relaxation_times": {"field along a": 6.12, "field along b": 1.04, "field along c": 3.32, "mean": 3.49}}, "HSE06": {"equal_mean_free_paths": {"field along a": 3.92, "field along b": 1.59, "field along c": 3.28, "mean": 2.93}, "equal_relaxation_times": {"field along a": 5.98, "field along b": 1.01, "field along c": 2.93, "mean": 3.31}}, "r²SCAN with spin–orbit coupling": {"equal_mean_free_paths": {"field along a": 4.6, "field along b": 0.831, "field along c": 3.18, "mean": 2.87}, "equal_relaxation_times": {"field along a": 5.87, "field along b": -0.566, "field along c": 3.52, "mean": 2.94}}}, "its_mean_for_equal_paths": {"sign": "All 5 methods with a value have it positive, though they share that assumption.", "range_across_methods_1e-10_m3_C": 0.61, "as_percent_of_their_mean_size": 23.0}, "from_that_mean": {"r²SCAN": {"sign": "as of holes", "Hall_density_1e22_per_cm3": 2.43, "Hall_density_per_atom": 0.431, "Hall_mobility_for_each_nm_of_path_cm2_V_s": 1.52}, "PBEsol": {"sign": "as of holes", "Hall_density_1e22_per_cm3": 2.69, "Hall_density_per_atom": 0.477, "Hall_mobility_for_each_nm_of_path_cm2_V_s": 1.41}, "LAK": {"sign": "as of holes", "Hall_density_1e22_per_cm3": 2.3, "Hall_density_per_atom": 0.407, "Hall_mobility_for_each_nm_of_path_cm2_V_s": 1.58}, "HSE06": {"sign": "as of holes", "Hall_density_1e22_per_cm3": 2.13, "Hall_density_per_atom": 0.377, "Hall_mobility_for_each_nm_of_path_cm2_V_s": 1.69}, "r²SCAN with spin–orbit coupling": {"sign": "as of holes", "Hall_density_1e22_per_cm3": 2.17, "Hall_density_per_atom": 0.385, "Hall_mobility_for_each_nm_of_path_cm2_V_s": 1.58}}, "by_band_in_r²SCAN_for_equal_paths": {"about": "The bands near the Fermi level, upwards in energy, but for those with next to no part. Two that a screw axis sticks together on a face of the zone count as one.", "bands": [{"percent_of_the_conductivity": 12.3, "part_of_the_mean_Hall_coefficient_1e-10_m3_C": 2.02}, {"percent_of_the_conductivity": 45.1, "part_of_the_mean_Hall_coefficient_1e-10_m3_C": 0.779}, {"percent_of_the_conductivity": 42.6, "part_of_the_mean_Hall_coefficient_1e-10_m3_C": -0.238}]}, "magnetoresistance": {"about": "The rise of the resistivity in a field, in % and to no finer than 0.001, for equal paths. It depends only on the field times the path. A mean is over fields and currents along x, y and z. These values have no lab check.", "transverse_mean": {"r²SCAN": {"100 T nm": 2.3, "1000 T nm": 49.0}, "PBEsol": {"100 T nm": 2.4, "1000 T nm": 52.0}, "LAK": {"100 T nm": 2.3, "1000 T nm": 47.0}, "HSE06": {"100 T nm": 2.3, "1000 T nm": 45.0}, "r²SCAN with spin–orbit coupling": {"100 T nm": 2.9, "1000 T nm": 76.0}}, "longitudinal_mean": {"r²SCAN": {"100 T nm": 1.4, "1000 T nm": 25.0}, "PBEsol": {"100 T nm": 1.5, "1000 T nm": 27.0}, "LAK": {"100 T nm": 1.4, "1000 T nm": 25.0}, "HSE06": {"100 T nm": 1.4, "1000 T nm": 25.0}, "r²SCAN with spin–orbit coupling": {"100 T nm": 1.0, "1000 T nm": 18.0}}, "in_r²SCAN_at_100_T_nm": {"field along x": {"current along x": 2.0, "current along y": 0.35, "current along z": 4.1}, "field along y": {"current along x": 2.2, "current along y": 0.2, "current along z": 3.1}, "field along z": {"current along x": 3.7, "current along y": 0.49, "current along z": 2.1}}}, "Fermi_surface": {"r²SCAN": {"rho_lambda_1e-16_ohm_m2": {"along a": 23.4, "along b": 10.5, "along c": 25.1, "mean": 16.9}, "mean_speed_1e5_m_s": 6.27, "ballistic_conductance_1e15_S_m2": {"(001)": 0.338, "(100)": 0.373, "(010)": 0.599, "(110)": 0.539, "(101)": 0.356, "(011)": 0.555, "(111)": 0.511}}, "PBEsol": {"rho_lambda_1e-16_ohm_m2": {"along a": 22.0, "along b": 10.6, "along c": 23.6, "mean": 16.5}, "mean_speed_1e5_m_s": 5.83, "ballistic_conductance_1e15_S_m2": {"(001)": 0.355, "(100)": 0.392, "(010)": 0.602, "(110)": 0.544, "(101)": 0.374, "(011)": 0.56, "(111)": 0.517}}, "LAK": {"rho_lambda_1e-16_ohm_m2": {"along a": 23.7, "along b": 10.5, "along c": 26.6, "mean": 17.2}, "mean_speed_1e5_m_s": 6.38, "ballistic_conductance_1e15_S_m2": {"(001)": 0.324, "(100)": 0.367, "(010)": 0.597, "(110)": 0.535, "(101)": 0.347, "(011)": 0.549, "(111)": 0.505}}, "HSE06": {"rho_lambda_1e-16_ohm_m2": {"along a": 23.2, "along b": 10.6, "along c": 27.5, "mean": 17.3}, "mean_speed_1e5_m_s": 7.22, "ballistic_conductance_1e15_S_m2": {"(001)": 0.316, "(100)": 0.369, "(010)": 0.59, "(110)": 0.532, "(101)": 0.346, "(011)": 0.543, "(111)": 0.501}}, "r²SCAN with spin–orbit coupling": {"rho_lambda_1e-16_ohm_m2": {"along a": 29.1, "along b": 10.3, "along c": 29.7, "mean": 18.2}, "mean_speed_1e5_m_s": 5.69, "ballistic_conductance_1e15_S_m2": {"(001)": 0.295, "(100)": 0.311, "(010)": 0.592, "(110)": 0.522, "(101)": 0.308, "(011)": 0.539, "(111)": 0.49}}}, "at_0_K": {"Hall_coefficient_1e-10_m3_C": {"r²SCAN": {"equal_mean_free_paths": {"field along a": 4.57, "field along b": 0.675, "field along c": 3.2, "mean": 2.82}, "equal_relaxation_times": {"field along a": 5.96, "field along b": 0.781, "field along c": 3.25, "mean": 3.33}}}, "largest_change_of_a_component_with_finer_meshes_and_sheets_in_r²SCAN": {"equal_mean_free_paths": {"1e-10_m3_C": 0.008, "percent_of_the_largest_component": 0.2}, "equal_relaxation_times": {"1e-10_m3_C": 0.009, "percent_of_the_largest_component": 0.2}}}, "copper_calculated_likewise": {"Hall_coefficient_at_295_K_1e-10_m3_C": {"with_the_phonons'_scattering": {"r²SCAN": -0.399, "PBEsol": -0.389, "RPBE": -0.477}, "equal_mean_free_paths": {"r²SCAN": -0.357, "PBEsol": -0.358, "LAK": -0.35, "HSE06": -0.375}, "equal_relaxation_times": {"r²SCAN": -0.452, "PBEsol": -0.453, "LAK": -0.444, "HSE06": -0.472}}, "transverse_magnetoresistance_at_100_T_nm_percent": {"r²SCAN": 0.027, "PBEsol": 0.027, "LAK": 0.027, "HSE06": 0.028}}, "structure_in_r²SCAN": {"conventional_cell": {"lengths_A": [6.829, 4.2179, 7.3786], "angles_deg": [90.0, 90.0, 90.0]}, "primitive_vectors_A": [[6.829, 0.0, 0.0], [0.0, 4.2179, 0.0], [0.0, 0.0, 7.3786]], "fractional_sites": [["Lu", 0.0026, 0.25, 0.2013], ["Lu", 0.4974, 0.75, 0.7013], ["Lu", 0.9974, 0.75, 0.7987], ["Lu", 0.5026, 0.25, 0.2987], ["Pt", 0.2995, 0.25, 0.9158], ["Pt", 0.2005, 0.75, 0.4158], ["Pt", 0.7005, 0.75, 0.0842], ["Pt", 0.7995, 0.25, 0.5842], ["Si", 0.1889, 0.25, 0.5901], ["Si", 0.3111, 0.75, 0.0901], ["Si", 0.8111, 0.75, 0.4099], ["Si", 0.6889, 0.25, 0.9099]]}, "notes_on_the_results": {"doubts": ["In HSE06 the program warned of a possible lower state, with a gap or unpaired spins, though true metals can get that warning too. None was searched for.", "In r²SCAN its ρλ differs 2.4-fold between directions, so a polycrystal's Hall coefficient can lie far from this mean."]}, "run_times": ["r²SCAN relaxation of the crystal, with a search for lower electronic states, in our DFT code (12 atoms): 529 s on 32 vCPUs (Intel Xeon).", "r²SCAN Fermi sheets at 295 K, with their orbits in a magnetic field, in our DFT code (12 atoms): 395 s on 16 vCPUs (AMD EPYC).", "r²SCAN Fermi sheets at 0 K, with their orbits in a magnetic field, in our DFT code, 2 runs (12 atoms): 79 to 385 s each on 16 vCPUs (Intel Xeon).", "PBEsol Fermi sheets at 295 K, with their orbits in a magnetic field, in our DFT code (12 atoms): 813 s on 16 vCPUs (Intel Xeon).", "LAK Fermi sheets at 295 K, with their orbits in a magnetic field, in our DFT code (12 atoms): 230 s on 16 vCPUs (AMD EPYC).", "HSE06 Fermi sheets at 295 K, with their orbits in a magnetic field, in our DFT code (12 atoms): 433 s on 16 vCPUs (AMD EPYC).", "r²SCAN with spin–orbit coupling Fermi sheets at 295 K, with their orbits in a magnetic field, in our DFT code, in which at least one calculation stopped for want of memory: 471 s on 16 vCPUs (AMD EPYC).", "r²SCAN with spin–orbit coupling Fermi sheets at 295 K, with their orbits in a magnetic field, in our DFT code (12 atoms): 202 s on 16 vCPUs (Intel Xeon).", "r²SCAN with spin–orbit coupling Fermi sheets at 295 K, for the sum over their triangles, in our DFT code (12 atoms): 285 s on 16 vCPUs (Intel Xeon)."]}